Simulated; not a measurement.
{"formula": "Ti6Ir5Pt", "space_group": "C2/m", "property": "electric field gradients and quadrupole couplings", "method": {"name": "r²SCAN", "program": "our DFT code", "known_error": "In our tests on 74 crystals, none a known magnet or with a U, 83 quadrupole couplings lay typically 10% from the measured ones, but small ones can be far off, and in four salts with nearly degenerate d orbitals Fe's Mössbauer splittings were mostly 1.6 to 3 times too large."}, "notes": ["The gradients are for atoms at rest. Vzz is the tensor's principal value of largest size. A coupling is the size of eQVzz/h, for the isotope's tabulated quadrupole moment Q (Stone, IAEA, INDC(NDS)-0833, 2021). A site's number counts its element's sites in the structure's order. The gradients are calculated with harder PAW data than usual, which can change the gradients at elements other than Ir by about a tenth.", "Spin–orbit coupling is left out, which can move the gradients at and beside Ir and Pt. In our tests it moved some heavy elements' by next to nothing, and Bi's in Bi₂Se₃ by over half.", "The gradient at Pt is what is left of large parts that cancel. In our repeats of gradients over 0.3 × 10²¹ V/m² that passed our other checks, our DFT code's and VASP's sizes differed by over a quarter at 3 of 36 sites of Pd and 12 of 55 of Pt.", "The gradients are those of the magnetic state, whose order, uneven filling of the orbitals or slight distortion can give a site a gradient or an asymmetry that the structure's symmetry forbids. Where it makes a site's atoms differ, the largest is given. An NQR line leaves out the hyperfine field of that order, which would split it.", "The remaining notes are on the crystal's structure and ground state.", "r²SCAN can give a metal moments that are too large, or that the real one lacks, and can choose the wrong order."], "caution": "Some of these results are doubtful; see the notes after them.", "values": {"sites": {"Ti1": {"Vzz_1e21_V_per_m2": -1.46, "asymmetry": 0.04, "isotope": "49Ti", "quadrupole_coupling_size_MHz": 8.71, "highest_NQR_line_MHz": 1.87}, "Ti2": {"Vzz_1e21_V_per_m2": 0.49, "asymmetry": 0.4, "isotope": "49Ti", "quadrupole_coupling_size_MHz": 2.94, "highest_NQR_line_MHz": 0.618}}}, "structure": {"cell": {"a": 13.534, "b": 5.881, "c": 4.559, "beta": 98.48}, "sites": [["Ti", "4g", 0, 0.2451, 0], ["Ti", "8j", 0.1638, 0.2475, 0.7021], ["Ir", "2c", 0, 0, 0.5], ["Ir", "4i", 0.1741, 0, 0.2072], ["Ir", "4i", 0.328, 0, 0.7953], ["Pt", "2d", 0, 0.5, 0.5]], "relaxed_in": "r²SCAN", "starting_structure": "a calculated one from the Alexandria database"}, "ground_state": {"method": "r²SCAN", "program": "our DFT code", "energy_above_hull_meV_per_atom": 23, "magnetic_order": "antiferromagnetic"}, "notes_on_the_results": {"notes": ["At Ir2, a coarser mesh of k-points changes the gradient by 9%.", "At Ir3, a coarser mesh of k-points changes the gradient by 7%.", "By Löwdin's projections, Ir1's d orbitals hold 8.04 electrons, and dxy + dx²−y² − (dxz + dyz)/2 − dz² is +0.03, with z along the axis of Vzz; Ir2's d orbitals hold 7.98 electrons, and dxy + dx²−y² − (dxz + dyz)/2 − dz² is −0.05, with z along the axis of Vzz; Ir3's d orbitals hold 7.99 electrons, and dxy + dx²−y² − (dxz + dyz)/2 − dz² is +0.02, with z along the axis of Vzz. These counts move charge from anions to cations, so they compare only between sites with like neighbours, and to about 0.03 electron. A positive imbalance makes Vzz more positive, but uneven p orbitals, which aren't counted, often outweigh it.", "The gradient at Ir1, Ir2 and Ir3 is less sure than the known error says. In our repeats of gradients over 0.3 × 10²¹ V/m² that passed our other checks, our DFT code's and VASP's sizes differed by over a quarter at 17 of 48 sites of Ni and 12 of 44 of Ir, against 4% of all others.", "At Ti1, Ti2 and Pt, a coarser mesh of k-points may change the gradient by up to a quarter, or by 0.04 × 10²¹ V/m² where it is small.", "Where the asymmetry is near 1, Vzz's sign and axis say little."]}, "run_times": {"this_property": ["Our DFT code, r²SCAN single point with electric field gradients, 2 runs (24 atoms, spin-polarised, 800 eV cutoff): 4.0 min (252 k-points) and 5.7 min (576 k-points) on 32 vCPUs (AMD EPYC).", "Our DFT code, r²SCAN single point (24 atoms, 288 k-points, spin-polarised): 3.9 min on 16 vCPUs (AMD EPYC).", "Together these used 6.2 vCPU-hours."]}}